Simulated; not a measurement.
{"formula": "Sc5AgGa4", "space_group": "P4/mmm", "property": "Bader charges", "method": {"name": "r²SCAN, with Bader's analysis of the density", "program": "our DFT code", "known_error": "In our tests on over 100 crystals, our DFT code's and VASP's mean charges of an element differed by 0.01 e in the median, and by about 0.3 e at most, in perchlorates, where our DFT code's match a calculation with all the electrons."}, "notes": ["Sites are numbered by element in the order of the structure's list, and are given only where an element's atoms differ by 0.05 e or more.", "A Bader charge is not an oxidation state: in a salt it's usually smaller, and in an alloy it also counts how the atoms share the space.", "Our own script averages the atoms' charges, and gives any maximum of the density on a bond between two like atoms of a non-metal or metalloid to those atoms.", "Electrons between the atoms, as in an electride, count as an atom's unless the density has a maximum there."], "values": {"mean_charges_e": {"Sc": 1.41, "Ag": -1.42, "Ga": -1.41}, "charges_of_unlike_sites_e": {"Sc1": 1.37, "Sc2": 1.38, "Sc3": 1.47, "Ga1": -1.37, "Ga2": -1.45}, "mean_basin_volumes_Å3": {"Sc": 12.2, "Ag": 26.6, "Ga": 25.4}}, "structure": {"cell": {"a": 3.351, "c": 16.838}, "sites": [["Sc", "1a", 0, 0, 0], ["Sc", "2g", 0, 0, 0.1974], ["Sc", "2g", 0, 0, 0.3953], ["Ag", "1d", 0.5, 0.5, 0.5], ["Ga", "2h", 0.5, 0.5, 0.0986], ["Ga", "2h", 0.5, 0.5, 0.2978]], "relaxed_in": "r²SCAN", "starting_structure": "a calculated one, made by putting other elements into a structure from the Materials Project or the Crystallography Open Database and relaxing it with the learned potential PET-OMat"}, "ground_state": {"method": "r²SCAN", "program": "our DFT code", "energy_above_hull_meV_per_atom": 48, "magnetic_order": "none"}, "run_times": {"this_property": ["Our DFT code, r²SCAN single point with Bader charges (10 atoms, 484 k-points): 23 s on 4 vCPUs (AMD EPYC)."]}}